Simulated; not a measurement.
{"formula": "C15H9NO4", "space_group": "P-1", "property": "Bader charges", "method": {"name": "r²SCAN+rVV10, with Bader's analysis of the density", "program": "our DFT code", "known_error": "In our tests on over 100 crystals, our DFT code's and VASP's mean charges of an element differed by 0.01 e in the median, and by about 0.3 e at most, in perchlorates, where our DFT code's match a calculation with all the electrons."}, "notes": ["Sites are numbered by element in the order of the structure's list, and are given only where an element's atoms differ by 0.05 e or more.", "A Bader charge is not an oxidation state: in a salt it's usually smaller, and in an alloy it also counts how the atoms share the space.", "Our own script averages the atoms' charges, and gives any maximum of the density on a bond between two like atoms of a non-metal or metalloid to those atoms."], "caution": "The crystal's structure or ground state is in some doubt; see the notes after the results.", "structure": {"cell": {"a": 6.427, "b": 7.262, "c": 12.426, "alpha": 101.72, "beta": 91.34, "gamma": 99.6}, "sites": [["C", "2i", 0.0078, 0.3282, 0.3309], ["C", "2i", 0.0371, 0.6175, 0.8544], ["C", "2i", 0.0514, 0.8303, 0.3485], ["C", "2i", 0.0535, 0.1331, 0.8604], ["C", "2i", 0.0914, 0.3873, 0.2372], ["C", "2i", 0.1173, 0.2715, 0.5158], ["C", "2i", 0.157, 0.9123, 0.182], ["C", "2i", 0.154, 0.3304, 0.4211], ["C", "2i", 0.1593, 0.2141, 0.6911], ["C", "2i", 0.2145, 0.8942, 0.2876], ["C", "2i", 0.2124, 0.7315, 0.6686], ["C", "2i", 0.2142, 0.1972, 0.7975], ["C", "2i", 0.2527, 0.6819, 0.8518], ["C", "2i", 0.281, 0.2796, 0.6045], ["C", "2i", 0.3418, 0.7376, 0.7599], ["H", "2i", 0.028, 0.4278, 0.0739], ["H", "2i", 0.0914, 0.1193, 0.9434], ["H", "2i", 0.2596, 0.4395, 0.2377], ["H", "2i", 0.2788, 0.9632, 0.131], ["H", "2i", 0.2813, 0.7708, 0.596], ["H", "2i", 0.319, 0.3885, 0.4138], ["H", "2i", 0.377, 0.924, 0.3203], ["H", "2i", 0.377, 0.2358, 0.8307], ["H", "2i", 0.5109, 0.7829, 0.7606], ["O", "2i", 0.0786, 0.8008, 0.4536], ["O", "2i", 0.3201, 0.6077, 0.0196], ["O", "2i", 0.4284, 0.2195, 0.0475], ["O", "2i", 0.4718, 0.3314, 0.6015], ["N", "2i", 0.3905, 0.69, 0.9476]], "relaxed_in": "r²SCAN+rVV10", "starting_structure": "a measured one from the Crystallography Open Database"}, "values": {"mean_charges_e": {"C": 0.14, "H": 0.1, "O": -0.84, "N": 0.35}, "charges_of_unlike_sites_e": {"C1": 0.01, "C2": 0.02, "C3": 0.42, "C4": -0.01, "C5": -0.01, "C6": 0.42, "C7": -0.03, "C8": 0.04, "C9": -0.02, "C10": 0.03, "C11": -0.01, "C12": -0.02, "C13": 0.22, "C14": 1.05, "C15": 0.01, "H1": 0.14, "H2": 0.07, "H3": 0.09, "H4": 0.08, "H5": 0.11, "H6": 0.13, "H7": 0.09, "H8": 0.1, "H9": 0.09, "O1": -1.16, "O2": -0.49, "O3": -0.5, "O4": -1.19}, "mean_basin_volumes_Å3": {"C": 10.0, "H": 6.1, "O": 16.1, "N": 7.6}}, "ground_state": {"method": "r²SCAN+rVV10", "program": "our DFT code", "energy_above_hull_meV_per_atom": 369, "magnetic_order": "none"}, "notes_on_the_results": {"notes": ["The remaining notes are on the crystal's structure and ground state.", "Its volume ends 8% smaller than in the measured structure from which it began. The calculation leaves out thermal and zero-point expansion.", "In our tests on crystals of molecules, so narrow a gap in r²SCAN+rVV10 was typically 25 to 40% narrower than HSE06's, which may itself be too narrow."]}, "run_times": {"this_property": ["Our DFT code, r²SCAN+rVV10 single point with Bader charges (58 atoms, 80 k-points): 53 s on 16 vCPUs (Intel Xeon)."]}}